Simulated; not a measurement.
{"formula": "WMo2Se2S4", "space_group": "P-6m2", "property": "refractive index and optical absorption", "method": {"name": "r²SCAN+rVV10 by independent particles, moved to HSE06's gap, without excitons, local fields, phonons or spin–orbit coupling", "program": "dft", "known_error": "In our tests on 54 crystals with direct gaps over 1.2 eV, it missed the refractive index measured below the gap by 3% on average, while Abbe numbers were about a quarter too high, and absorption near the edge was often only half the measured."}, "notes": ["Local fields would lower the index and the absorption most for light polarised perpendicular to its layers. In our tests on four layered semiconductors, that index less the one within the layers was 0.2 to 0.6 too high, so a large birefringence may be half the real one, and a small one many times too small or of the wrong sign. If p, d or f levels of W form a band edge, spin–orbit coupling mixes them, which can brighten a weak or forbidden transition, though not one that parity forbids, and can shrink the spread between polarisations.", "The onsets share the error of HSE06's gap. In our tests on 150 semiconductors to which it gave 1 to 4 eV, HSE06 missed the measured gap by 0.3 eV on average, and was up to about 1 eV too narrow in ionic ones.", "The remaining notes are on the crystal's structure and ground state.", "With spin–orbit coupling a gap in r²SCAN+rVV10 is usually too narrow, so it needn't be nearer the real one than the gap without."], "caution": "Some of these results are doubtful; see the notes after them.", "structure": {"cell": {"a": 3.214, "c": 19.597}, "sites": [["W", "1a", 0, 0, 0], ["Mo", "2h", "1/3", "2/3", 0.327], ["Se", "2h", "1/3", "2/3", 0.0866], ["S", "2g", 0, 0, 0.2483], ["S", "2g", 0, 0, 0.4057]], "relaxed_in": "r²SCAN+rVV10", "starting_structure": "a calculated one from the Alexandria database"}, "values": {"refractive_index_at_long_wavelengths": 3.45, "electronic_permittivity": 11.9, "refractive_index_at_589_nm": 4.21, "refractive_index_at_589_nm_by_polarisation": {"across c": 4.64, "along c": 3.19}, "birefringence_at_long_wavelengths": 0.782, "birefringence_at_589_nm": 1.454, "abbe_number": null, "onset_of_direct_absorption_at_1_per_μm_eV": 1.89, "onset_above_band_gap_eV": 0.87, "onset_of_direct_absorption_at_10_per_μm_eV": 2.09, "direct_absorption_at_589_nm_per_μm": 11, "efficiency_of_an_ideal_solar_cell_0.5_μm_thick_by_direct_absorption_percent": 12.3}, "ground_state": {"method": "r²SCAN+rVV10", "program": "dft", "energy_above_hull_meV_per_atom": 41, "magnetic_order": "none"}, "notes_on_the_results": {"notes": ["Every transition is moved up by 0.25 eV, which makes the least direct gap 1.01 eV, as in HSE06. That is also its band gap.", "The transition across r²SCAN+rVV10's least direct gap, at H, is weak: its Kane energy 2|p|²/m is 0.01 eV, as a mean over polarisations (0.02 across c and 0.00 along c). That is summed over the 2 transitions within about 0.03 eV of the lowest. The first transition at that point whose mean Kane energy is 1 eV or more lies 0.91 eV higher.", "Direct absorption that is under 1 per μm, but can still matter in a thick piece, begins at the least direct gap of 1.01 eV.", "Some polarisation reaches 1 per μm at 1.88 eV, and at 2.33 eV all of them do, a spread of 0.45 eV. By axis, it is first reached at 1.88 eV across c and 2.33 eV along c.", "Up to 8 eV, the mean ε₂, smoothed by 0.1 eV, has peaks of 20 at 3.2 eV, 13 at 4.9 eV and 13 at 6.1 eV.", "Light of 589 nm lies above the direct gap, so the index there is the real part of a complex one, which we haven't tested and which can change fast with the wavelength. The mean index rises by 0.1564 from 656 to 486 nm, for an Abbe number of 20.5, which doesn't count, since the crystal absorbs at or near those wavelengths.", "Sunlight (AM1.5G) offers 47.6 mA/cm² above the band gap of 1.01 eV, of which a film 500 nm thick on a mirror, with no reflection at its front, absorbs 19.2. With only the radiative loss of a perfect absorber with that gap, a film's efficiency would be 12.3%.", "Spin–orbit coupling, which is left out, narrows the least direct gap by 0.29 eV, and may move the onsets by as much.", "The remaining notes are on the crystal's structure and ground state.", "Another structure of this formula, one from the Materials Project in space group P3m1, lies 6 meV per atom below the crystal.", "At its size, the gap in r²SCAN+rVV10 is typically 20 to 40% too narrow, by our tests, and can be under half the real one."]}, "run_times": {"this_property": ["HSE06 single point with band energies (9 atoms, 162 k-points, bands at 1 k-point): 31 s on 16 vCPUs (AMD EPYC).", "HSE06 single point (9 atoms, 162 k-points): 25 s on 16 vCPUs (AMD EPYC).", "r²SCAN+rVV10 single point with independent-particle optics (9 atoms, 242 k-points, 99 bands, k·p interpolation between the k-points): 48 s on 4 vCPUs (Intel Xeon).", "r²SCAN+rVV10 single point with independent-particle optics (9 atoms, 242 k-points, 1 k-point for the optics, 29 empty bands): 28 s on 4 vCPUs (Intel Xeon).", "Together these used 20 vCPU-minutes."]}}